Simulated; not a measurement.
{"step": "Al(CH3CH(CH2)CH3)3* → Al(CH3CH(CH2)CH3)2* + CH3CH(CH2)CH3*", "covered_by": "PF3*, 3 in the cell, or 1.8 a nm²", "abbreviations": {"CH3CH(CH2)CH3": "isobutyl, C4H9"}, "face": "NiAl(110)", "about": "Part of a network of reactions for the thermal atomic layer deposition of NiAl on itself. The slab was cut from the crystal at rev-vdW-DF2's lattice (a = 2.881 Å), and is 6.2 Å thick, with its lowest 50% of atoms held and Al and Ni outermost. In rev-vdW-DF2 it had the lowest surface energy of 8 endings of 5 low-index faces that aren't polar, each in its smallest cell, at chemical potentials midway between those of the film's equilibria with its two neighbouring solids. In rev-vdW-DF2's tests of this slab with Cl, CO and an adatom, a finer k-mesh than the energies' moved an energy of adsorption by up to 0.02 eV (1.2%), a wider cell (where the site was the same) by 0.01 eV (1.1%), and more held layers by 0.04 eV (2.9%), where the percentages are of those energies' mean size.", "method": "Plane-wave PAW DFT in our DFT code. rev-vdW-DF2 made the structures and vibrations, from starts that learned potentials proposed, and r²SCAN+rVV10, optB88-vdW and RPBE are single points on those structures. optB88-vdW is close kin to rev-vdW-DF2, so their agreement shows little. RPBE has no dispersion, so it binds large fragments too weakly, to the slab and to each other. A star marks what is adsorbed. Energies are electronic, with no zero-point energy unless they say so. PET-MAD ran with D3 dispersion. The slab is Al56Ni56, with its lowest 56 atoms held, in a cell of 1.64 nm² by 25 Å, with a dipole correction. Its k-mesh is 2×2 shifted for structures and 3×3 for energies, which are extrapolated from a Gaussian smearing of 0.2 eV. Each energy had a search for lower electronic states. rev-vdW-DF2's also tested for a magnet, and the other methods have spin only where it found one. In a bond or a structure the slab's atoms are marked (s) and the layer's (l), and z is from the slab's highest atom under the layer alone. Atoms count as bonded within 1.22 times the sum of their covalent radii plus 0.1 Å, and hollows of different stacking aren't told apart. Wavenumbers are with the slab held still, so by the reduced mass the stretch of a bond to one of its atoms is too low, by up to about half where that atom is much the lighter. The layer is held still too, so the stretch of a heavy atom's bond to one of its light atoms can be several times too low. The layer's copies are spectators, and whatever the equation names is added to them. Every structure has that same count, which stay whole on the slab but are arranged anew, and its energy is taken against the layer alone, as its own search arranged it, which needn't be the lowest way. What is added can squeeze the spectators into the rest of a small cell, which can cost more than on a wide face at this coverage. Only a metal atom that is added, bare or in a complex, may bond to spectators, and not if one of its ligands is their like. Any other bond to one counts as another species, and so as another step. Whether such a layer would form, or last at a process's temperature, isn't tested here. Each reactant and product is at its lowest found, in a cell of its own with the whole layer. But Al(CH3CH(CH2)CH3)3* was sought by landing the free molecule, so a lower form may lie behind a barrier. A path may pass through such a form, and the values still count from the given one.", "the_layer_alone_in_rev-vdW-DF2": {"copies_by_their_bonds": {"P to 1 Ni": 3}}, "search": "The learned potential PET-MAD began 18 scans and 40 guesses with the bonds half made, tried tops in 80 further arrangements of the spectators, and refined the lowest. DFT tried 3 of its lowest paths, and a lower one may exist. Moves between sites, of the spectators too, are taken to be faster than the step.", "known_errors": ["Against 15 barriers of small molecules on Ru, Rh, Ir and NiAl, derived from measurements (three are those of functionals that match molecular beams, one of them RPBE), the mean absolute error was 0.41 eV (46% of the mean size) in rev-vdW-DF2, 0.50 (55%) in r²SCAN+rVV10, 0.35 (39%) in optB88-vdW and 0.16 (18%) in RPBE. On average rev-vdW-DF2 put the 7 from the gas 0.56 eV (77%) too low, the 5 splittings on the surface 0.29 eV (31%) too low and the 3 recombinations 0.28 eV (22%) too high. In rev-vdW-DF2, 29 differences between them of over 0.2 eV (0.87 on average) were 58% off, and 86% had the right sign. So rev-vdW-DF2 missed our pass mark (0.2 eV and 25%, with differences under 50% off and 85% right in sign). RPBE met it. Trends between faces are barely tested. No measured case had a halogen, a precursor or a large ligand, or was on Mo or a silicide.", "In all 26 whole reactions that were checked against tabulated enthalpies (of metal halides, carbonyls and RuO₄), all four methods put the way from the gaseous precursor to the film too far uphill, by a mean 1.6 to 1.9 eV a molecule (47% to 57% of the mean size). Their spread doesn't show this error, and how it's shared among the steps is unknown.", "That check is of clean faces. Among spectators only two values were checked, water's binding among O on Ru and CO's barrier to burning among O on Rh (with 0.44 of a layer, against the measured 0.5), and the mean absolute error was 0.18 eV (20% of the mean size) in rev-vdW-DF2, 0.33 (37%) in r²SCAN+rVV10, 0.18 (21%) in optB88-vdW and 0.27 (30%) in RPBE. These are too few for a pass.", "A lower arrangement may exist. A fragment that is no step's reactant has seldom had such a start.", "Of 161 random states and tops on covered faces, a search twice as long from another seed found one lower by over 0.1 eV for 29 (18%), by 1.12 eV at most, and only a higher one for 25. It found one for 1 of the 2 that had none.", "In 14 random cases with no spin in the narrower cells, VASP's r²SCAN+rVV10 gave the saddles' heights over their two ends within 0.008 eV of this program's on average (1.0% of their mean size), and 0.04 eV at worst."], "outcome": "The top is a saddle that was converged on DFT's forces, with a negative curvature along its mode. DFT relaxations from its two sides gave the structures before and after it. Those could stop at 0.05 eV/Å, so either may be a shelf and no true minimum.", "top_above_the_reactants_eV": {"covered": {"rev-vdW-DF2": 0.23, "r²SCAN+rVV10": 0.14, "optB88-vdW": 0.28, "RPBE": 0.5, "range": "0.36 eV, 125% of their mean size (0.14 eV without RPBE)"}}, "top_above_the_free_molecule_eV": {"covered": {"rev-vdW-DF2": -1.24, "r²SCAN+rVV10": -1.45, "optB88-vdW": -1.42, "RPBE": 1.16, "range": "2.61 eV, 198% of their mean size (0.21 eV without RPBE)", "signs": "differ, but only by RPBE's"}, "clean": {"rev-vdW-DF2": -1.17, "r²SCAN+rVV10": -1.33, "optB88-vdW": -1.23, "RPBE": 0.86}}, "rise_of_the_top_from_the_clean_face_eV": {"rev-vdW-DF2": -0.08, "r²SCAN+rVV10": -0.12, "optB88-vdW": -0.19, "RPBE": 0.3, "range": "0.49 eV, 284% of their mean size (0.11 eV without RPBE)", "signs": "differ, but only by RPBE's"}, "entrance": "PET-MAD pressed the molecule through the layer onto the slab and lifted it off in several ways, and DFT relaxed only the highest point of the lowest one or two, with the height of its centre held and springs that keep its bonds from stretching far, which can raise it. A point whose layer then moved by over 0.8 Å is passed over, so the easiest way in may be lower. It lay 3.2 Å from the slab, and at -0.56 eV against the free molecule in rev-vdW-DF2. So no clear barrier over the gas was seen, but the potential may hide one further in. The layer moved by up to 0.7 Å in that relaxation, so a point further in may lie higher.", "rates": {"about": "By transition-state theory, at kT/h over the highest in free energy of the top and the two sides, with no tunnelling, diffusion or count of equivalent paths. Where two fragments meet, a constant is per site, and is to be multiplied by both coverages. The adsorbate's atoms vibrate harmonically on a rigid slab, with imaginary modes and those under 50 cm⁻¹ raised to that, which understates the entropy of what is loosely bound. They leave out the layer's own vibrations and the entropy of its arrangements. The products apart have no energy here, so no rise to them is counted.", "°C": [200, 300, 400], "forward": {"rev-vdW-DF2_zero_point_change_to_the_top_eV": -0.02, "rev-vdW-DF2_prefactor_over_the_top_at_300_°C_per_s": "2.2e+12", "log10_rate_constant_per_s": {"rev-vdW-DF2": [10.0, 10.4, 10.7], "r²SCAN+rVV10": [11.0, 11.2, 11.4], "optB88-vdW": [9.5, 10.0, 10.3], "RPBE": [7.2, 8.1, 8.7], "range": [3.8, 3.1, 2.7], "range_without_RPBE": [1.5, 1.2, 1.1]}}, "from_the_gas": {"about": "Of an ideal gas that is trapped at every collision, and then either leaves or takes this step, on 15 sites a nm². It assumes a free way to where the path begins, which may be a ready hole in the layer, so the real chance may be orders of magnitude lower.", "collisions_per_site_and_s_at_10_Pa": [5700.0, 5200.0, 4800.0], "log10_chance_per_collision_if_the_way_in_is_free": {"rev-vdW-DF2": [0.0, 0.0, 0.0], "r²SCAN+rVV10": [0.0, 0.0, 0.0], "optB88-vdW": [0.0, 0.0, 0.0], "RPBE": [-19.3, -17.0, -15.4], "range": [19.3, 17.0, 15.4], "range_without_RPBE": [0.0, 0.0, 0.0]}}}, "in_rev-vdW-DF2": {"apart": {"Al(CH3CH(CH2)CH3)3*": "Al to 2 Al and 2 Ni; C to 1 Al"}, "along_the_path": {"before": {"eV_against_the_top_on_the_structures_mesh": -0.02, "parting_Al1–C28_Å": 2.46, "bonded": "Al to 2 Al and 2 Ni; C to 1 Ni"}, "top": {"eV_against_the_top_on_the_structures_mesh": 0.0, "parting_Al1–C28_Å": 2.87, "bonded": "Al to 2 Al and 2 Ni; C to 1 Ni"}, "after": {"eV_against_the_top_on_the_structures_mesh": -0.01, "parting_Al1–C28_Å": 3.3, "bonded": "Al to 1 Al and 1 Ni; C to 1 Al and 1 Ni"}}, "at_the_top": {"bonds_to_the_slab_Å": {"Al1–Ni(s)": [2.41, 2.93], "Al1–Al(s)": [3.01, 3.12], "C28–Ni(s)": [2.08]}, "own_bonds_Å": {"Al1–C2": 2.02, "C2–C5": 1.54, "C5–C7": 1.53, "C5–C11": 1.53, "Al1–C15": 2.01, "C15–C18": 1.53, "C18–C20": 1.53, "C18–C24": 1.53, "C28–C31": 1.54, "C31–C33": 1.53, "C31–C37": 1.52}, "bader_charge_e": 0.19, "bader_charges_e": {"Al1": 2.0, "C2": -0.67, "C5": 0.09, "C7": 0.02, "C11": 0.03, "C15": -0.66, "C18": 0.08, "C20": 0.02, "C24": 0.02, "C28": -0.28, "C31": 0.07, "C33": 0.02, "C37": 0.01}, "work_function_eV": {"the_layer_alone": 5.09, "with_it": 4.68}, "wavenumbers_cm-1": "21 25 43 48 58 63 66 77 84 87 111 117 125 130 156 177 192 217 232 238 247 250 266 279 293 315 341 356 379 386 398 410 417 521 560 586 601 629 676 798 800 810 881 889 895 919 926 930 938 939 941 978 996 1008 1040 1050 1063 1137 1139 1141 1155 1156 1175 1175 1186 1194 1270 1271 1277 1282 1299 1303 1344 1345 1347 1359 1362 1363 1370 1378 1380 1414 1425 1430 1431 1434 1436 1444 1445 1446 1448 1450 1453 2717 2742 2768 2779 2855 2886 2890 2891 2905 2916 2921 2922 2926 2929 2931 2965 2975 2986 2986 2990 2991 2994 2998 3000 3001 3011 3014", "to_the_nearest_spectators_Å": ["H3–F(l) 2.59", "H35–F(l) 2.70", "H32–P(l) 3.22"], "structure_Å": "Al1 0.00 0.00 2.04; C2 1.27 -1.24 3.01; H3 1.91 -0.51 3.55; H4 1.94 -1.72 2.27; C5 0.82 -2.32 4.01; H6 0.11 -3.00 3.51; C7 0.11 -1.71 5.23; H8 -0.79 -1.14 4.95; H9 0.79 -1.02 5.76; H10 -0.19 -2.49 5.94; C11 2.01 -3.18 4.46; H12 2.76 -2.56 4.97; H13 1.69 -3.97 5.15; H14 2.50 -3.65 3.59; C15 -0.97 1.38 3.13; H16 -2.00 1.54 2.74; H17 -1.10 0.96 4.15; C18 -0.26 2.74 3.26; H19 -0.09 3.14 2.23; C20 -1.14 3.78 3.96; H21 -2.10 3.90 3.44; H22 -0.64 4.76 4.00; H23 -1.35 3.46 5.00; C24 1.11 2.61 3.92; H25 1.79 1.97 3.34; H26 1.01 2.17 4.93; H27 1.59 3.60 4.03; C28 -2.03 -2.03 1.97; H29 -1.39 -1.46 2.69; H30 -1.54 -3.03 2.06; C31 -3.40 -2.15 2.68; H32 -4.13 -2.55 1.94; C33 -3.29 -3.16 3.83; H34 -4.25 -3.25 4.36; H35 -3.00 -4.15 3.47; H36 -2.54 -2.83 4.56; C37 -3.93 -0.81 3.19; H38 -3.26 -0.41 3.97; H39 -4.93 -0.93 3.62; H40 -3.99 -0.04 2.40; Al(s) -1.81 1.37 -0.10; Al(s) 0.56 -1.99 -0.15; Ni(s) 0.52 0.52 -0.25; Ni(s) -1.83 -1.19 0.09; F(l) 4.31 0.14 2.80; F(l) -3.27 -6.79 2.93; P(l) -6.68 -4.52 2.06"}}, "notes": ["In RPBE the reactant lies above the free molecule at this structure, so barriers and rates from that state mean little there."], "doubts": ["Some of these results are doubtful; see the notes after them."], "notes_on_the_results": {"doubts": ["In rev-vdW-DF2 1 of 5 starts of Al(CH3CH(CH2)CH3)3* didn't stay as they were. The lowest of those became Al(CH3CH(CH2)CH3)2* + CH3CH(CH2)CH3*, 0.08 eV above the given state, which may be short-lived.", "On a rigid slab the saddle has no imaginary mode, so its lowest one is left out of the rates."]}, "run_times": ["a search for a fragment's layers with the learned potential PET-MAD (168 atoms): 5,072 s on 16 vCPUs (AMD EPYC).", "anneals by molecular dynamics, and relaxations with a learned potential, and not DFT (124 atoms): 51 s on one shared H100.", "relaxations with a learned potential, and not DFT (124 atoms): 1 s on one shared H100.", "rev-vdW-DF2 relaxation of a slab in our DFT code, 4 runs (124 atoms): 134 to 154 s each on 16 vCPUs (AMD EPYC, Intel Xeon).", "rev-vdW-DF2 single point on a slab in our DFT code, with a search for lower electronic states, 4 runs (124 to 164 atoms): 99 to 1,276 s each on 16 vCPUs (AMD EPYC, Intel Xeon).", "a search for a fragment's poses with the learned potential PET-MAD (152 atoms): 2,747 s on 16 vCPUs (AMD EPYC).", "a search for a step's saddles with the learned potential PET-MAD, 2 runs (152 to 164 atoms): 1,728 to 2,002 s each on 16 vCPUs (AMD EPYC).", "a search for a fragment's poses among spectators with the learned potential PET-MAD (164 atoms): 1,933 s on 16 vCPUs (AMD EPYC).", "rev-vdW-DF2 search for a saddle and its ends in our DFT code, with the learned potential PET-MAD choosing the steps (164 atoms): 1,067 s on 16 vCPUs (AMD EPYC).", "r²SCAN+rVV10 single point on a slab in our DFT code, with a search for lower electronic states, 2 runs (124 to 164 atoms): 423 to 1,123 s each on 16 vCPUs (Intel Xeon).", "optB88-vdW single point on a slab in our DFT code, with a search for lower electronic states, 2 runs (124 to 164 atoms): 136 to 137 s each on 16 vCPUs (AMD EPYC, Intel Xeon).", "RPBE single point on a slab in our DFT code, with a search for lower electronic states, 2 runs (124 to 164 atoms): 84 s each on 16 vCPUs (AMD EPYC, Intel Xeon).", "rev-vdW-DF2 force constants of an adsorbate by finite differences in our DFT code, 7 runs (164 atoms): 950 to 2,006 s each on 16 vCPUs (AMD EPYC, Intel Xeon)."]}